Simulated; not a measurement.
{"formula": "Zr3MoMn8", "space_group": "P1", "property": "plasma frequency and Fermi velocity", "method": {"name": "r²SCAN", "program": "The DFT code and BoltzTraP2 26.3.1", "known_error": "In our tests on 28 metals, its plasma frequencies missed the measured ones by 13% in the median and were mostly too high, most of all in the magnets Fe and FeSn, at 1.7 and 2.6 times the measured."}, "notes": ["BoltzTraP2 interpolated the bands from 1460 irreducible k-points. The sums over the Fermi surface are at 300 K, without spin–orbit coupling. The plasma frequency is Drude's, unscreened. All electrons are taken to have one mean free path λ, which isn't calculated. Correlations that make electrons heavier are left out.", "These are the figures of the magnetic order that is given, and can change much with that order.", "The remaining notes are on the crystal's structure and ground state.", "A non-collinear magnetic order, of which none was calculated, may be lower.", "r²SCAN can give a metal moments that are too large, or that the real one lacks, and can choose the wrong order.", "r²SCAN's large moments on Mn made several metals' volumes over 5% too large in our tests."], "caution": "The crystal's structure or ground state is in some doubt; see the notes after the results.", "values": {"plasma_frequency_eV": 1.41, "rms_fermi_velocity_1e5_m_per_s": 1.16, "resistivity_times_mean_free_path_1e-16_ohm_m2": 30.9, "lowest_plasma_frequency_eV": 1.29, "highest_plasma_frequency_eV": 1.56, "resistivity_times_mean_free_path_along_best_axis_1e-16_ohm_m2": 26.1, "resistivity_times_mean_free_path_along_worst_axis_1e-16_ohm_m2": 36.7, "spin_polarisation_of_current_percent": 2}, "structure": {"cell": {"a": 5.087, "b": 5.128, "c": 8.884, "alpha": 73.57, "beta": 73.64, "gamma": 60.67}, "sites": [["Zr", "1a", 0, 0, 0], ["Zr", "1a", 0.1182, 0.1292, 0.6206], ["Zr", "1a", 0.503, 0.5024, 0.4822], ["Mo", "1a", 0.6203, 0.6214, 0.1159], ["Mn", "1a", 0.0693, 0.5768, 0.8162], ["Mn", "1a", 0.0861, 0.5538, 0.2992], ["Mn", "1a", 0.0941, 0.0522, 0.2953], ["Mn", "1a", 0.3118, 0.3187, 0.0569], ["Mn", "1a", 0.5694, 0.077, 0.813], ["Mn", "1a", 0.5764, 0.5827, 0.8128], ["Mn", "1a", 0.592, 0.0479, 0.3018], ["Mn", "1a", 0.8094, 0.8133, 0.5553]], "relaxed_in": "r²SCAN", "starting_structure": "a calculated one from the Alexandria database"}, "ground_state": {"method": "r²SCAN", "program": "dft", "energy_above_hull_meV_per_atom": 73, "magnetic_order": "ferrimagnetic", "kind_of_order_is_decided_in_this_method": false}, "notes_on_the_results": {"notes": ["The plasma frequency is 1.56 eV at 16° from a, 1.38 at 27° from the normal to the ac plane and 1.29 at 11° from [1−1−1], with a root mean square of 1.41.", "The resistivity times λ is 26.1 × 10⁻¹⁶ Ω m² at 20° from a, 31.6 at 21° from the normal to the ac plane and 36.7 at 14° from [1−1−1], with a harmonic mean of 30.9.", "The mean plasma frequency is 1.01 eV for the majority spin and 0.99 eV for the minority spin, which add in squares. In these sums the two spins have 0.41 and 0.50 states per eV and atom, with root-mean-square velocities of 1.23 and 1.10 × 10⁵ m/s. With one relaxation time, the current's spin polarisation is 2%, in favour of the majority spin.", "The remaining notes are on the crystal's structure and ground state.", "The crystal's relaxation began in space group R3m with 12 atoms in the primitive cell, and didn't keep that symmetry.", "The magnetic order is undecided, since the lowest states are too close to rank with confidence.", "Against the structure on which the magnetic orders were first compared, the lowest one's relaxation strains the crystal by up to 2.2% and shifts atoms by up to 0.12 Å."]}, "run_times": {"this_property": ["r²SCAN single point with band energies, 8 runs (12 atoms, 500 k-points, spin-polarised): from 1.8 min (bands at 226 k-points) to 2.6 min (bands at 320 k-points) on 16 vCPUs (AMD EPYC), summing to 17 min.", "BoltzTraP2, band interpolation and Boltzmann transport, 3 runs (12 atoms, 16 bands): from 6 s (226 irreducible k-points) to 24 s (1,460 irreducible k-points) on 4 vCPUs (AMD EPYC), summing to 38 s.", "Together these used 4.7 vCPU-hours."]}}